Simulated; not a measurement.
{"formula": "Sc2Si2O7", "space_group": "Fd-3m", "property": "point defect", "of": {"defect": "Zr on Sc's site"}, "method": {"name": "r²SCAN supercell at one k-point, searched from several starting structures in PBEsol, relaxed in VASP, given its energies by single points in our DFT code, corrected for its size, and set against HSE06's band edges", "program": "VASP 6.6.1 for the supercells' structures, with our DFT code for their energies, our DFT code for the band edges and the permittivity, and pydefect 0.10.1 for the correction", "known_error": "Twenty donors' levels were 0.15 eV from measured ones on average, but the seven deeper than 0.1 eV were 0.4 off and the worst 1.4; formation energies were 0.5 eV off for Schottky and Frenkel pairs, nearly all in halides, and a like calculation of neutral oxygen vacancies was 0.8 eV off. All those tests but the oxygen vacancies' had VASP's energies for the supercells, and not our DFT code's. The cells weren't relaxed again in our DFT code, which would usually change the energies only slightly. A capture's relaxation and emission peak are more sensitive to that."}, "notes": ["Charges from +1 to −1 were calculated, in a supercell of 88 atoms whose images lie 9.3 Å apart. There, at one mean-value k-point, away from Γ, VASP relaxed eleven defect structures with PBEsol, and then, with r²SCAN, the best at each charge that the defect held. A relaxation stops, often at its first step in the second functional, once it is predicted to gain under 4 meV more in the first or 8 meV in the second, and that gain is counted. One that runs out of steps may have up to 50 meV left. The size correction (after Kumagai and Oba) uses a static permittivity of 23.", "Where Zr has a partly filled d or f shell, its levels are less sure, since r²SCAN misplaces such a shell.", "The remaining notes are on the crystal's structure and ground state.", "The measured crystal that matches it was made under high pressure, and may be only metastable at normal pressure.", "A real form can lie above another if it is made at high pressure or temperature. DFT can also misrank two forms, as r²SCAN puts rutile above anatase, and hcp Co above bcc.", "The gap in r²SCAN is typically 20 to 30% too narrow, by our tests."], "caution": "Some of these results are doubtful; see the notes after them.", "structure": {"origin_choice": 2, "cell": {"a": 9.286}, "sites": [["Sc", "16c", 0, 0, 0], ["Si", "16d", 0.5, 0.5, 0.5], ["O", "8a", 0.125, 0.125, 0.125], ["O", "48f", 0.4261, 0.125, 0.125]], "relaxed_in": "r²SCAN", "starting_structure": "a measured one from the Crystallography Open Database"}, "values": {"host_band_gap_eV": 5.67, "stable_charges": [1, 0, -1], "transition_levels": [{"charges": "+1/0", "above_valence_band_eV": 4.65, "below_conduction_band_eV": 1.03}, {"charges": "0/-1", "above_valence_band_eV": 4.85, "below_conduction_band_eV": 0.82}], "formation_energy_with_fermi_level_at_valence_band_top_eV": {"+1": -3.04, "0": 1.6, "-1": 6.46}, "formation_energy_with_fermi_level_in_mid_gap_eV": -0.21, "growth_for_these_energies": {"favours_the_defect": "most", "chemical_potentials_from_elements_at_0_K_eV": {"Zr": -2.4, "Sc": -2.89}, "in_equilibrium_with": ["the phases into which the crystal would decompose, in its place", "elemental Si", "solid SiO₂ from the Materials Project", "solid Sc₂SiO₅ from the Materials Project", "solid ZrSiO₄ from the Materials Project"]}, "unpaired_electrons": {"+1": 0, "0": 1, "-1": 2}, "capture_of_a_carrier": {"charge_before": 0, "captures": "hole", "zero_phonon_line_eV": 4.65, "relaxation_energy_eV": null, "mean_phonon_energy_meV": null, "huang_rhys_factor": null, "classical_barrier_to_nonradiative_capture_eV": null, "emission_peak_if_radiative_eV": null, "emission_width_at_300_K_eV": null}}, "ground_state": {"method": "r²SCAN", "program": "our DFT code", "energy_above_hull_meV_per_atom": 68, "magnetic_order": "none"}, "notes_on_the_results": {"notes": ["Aligned by the mean electrostatic potential, HSE06's valence-band top lies 0.78 eV below r²SCAN's, and its conduction-band bottom 0.55 eV above r²SCAN's, whose gap is 4.35 eV with the supercell's settings. Unless it is said below, a deep level stays put while those edges move, so its depth changes by that edge's shift.", "The formation energies and levels are from single points in our DFT code with r²SCAN, at the same k-point, on the structures that VASP relaxed: the perfect cell's and the defect's at charges of +1, 0 and −1. The elements' energies are our DFT code's too, as the chemical potentials are. The structures, the spins, the orbitals that decide which states count and the relaxation that follows a capture are VASP's. So are r²SCAN's own gap and band edges above, and the energy by which the perfect crystal traps a carrier, which therefore compares only roughly with the energies here.", "At a charge of +1, it has 8 O at 2.03 to 2.30 Å, where Sc had 8 O at 2.01 to 2.32 Å. At a charge of 0, with one unpaired electron and 60% of the atoms' spin on one Zr, it has 8 O at 2.09 to 2.33 Å, where Sc had 8 O at 2.01 to 2.32 Å. At a charge of −1, with two unpaired electrons and 55% of the atoms' spin on one Zr, it has 8 O at 2.17 to 2.35 Å, where Sc had 8 O at 2.01 to 2.32 Å.", "These energies put the crystal 37 meV per atom above its competing phases of other formulas, so it is taken as level with them, which narrows the chemical potentials' range or fixes them.", "At a charge of 0 the defect can capture a hole from the valence-band top, which frees 4.65 eV. The energy that the atoms then give to phonons is too sensitive to the small forces that were left on the initial structure, so it isn't given, and nor is what follows from it. Any error in HSE06's gap passes into these energies. Transitions within Zr's own d or f shells weren't calculated. The hole is taken from its band's edge, though by this method it first traps itself in this crystal, by 0.56 eV, which would lower the zero-phonon line by as much.", "O₂ is taken as no richer than at 1000 K and 1 bar, and all else is at 0 K. With the Fermi level less than 3.04 eV above the valence-band top its energy is below zero, so it would form until it had pushed the Fermi level back.", "The charge 0 is stable by only 0.10 eV, which is within this method's error, so it may not be stable at all. Each charge's spin was chosen at a k-point that splits degenerate levels, and in PBEsol unless another came close there, so a higher one may be the true one. Only the nearest neighbours are listed, so longer bonds may be left out. HSE06 often makes so wide a gap too narrow, by a few tenths of an eV or, in the widest, by over 2 eV, so levels may lie further from one edge or both than is given, and one just inside the true gap may be missed. The edges' error also passes into the formation energies of charged states, and of those with a shallow or localised carrier.", "The remaining notes are on the crystal's structure and ground state.", "The crystal lies 68 meV per atom above another structure of this formula, a measured one (COD 1528085) in space group C2/m."]}, "run_times": {"this_property": ["Our DFT code, r²SCAN single point, 5 runs: from 7 s (22 atoms, 4×4×4 k-mesh) to 95 s (88 atoms, 1 k-point, spin-polarised, charged cell) on 4 vCPUs, summing to 4.9 min.", "Our DFT code, HSE06 single point with band energies (22 atoms, 3×3×3 k-mesh, bands at 3 k-points): 28 s on 16 vCPUs (AMD EPYC).", "Our DFT code, r²SCAN single point with band energies (22 atoms, 5×5×5 k-mesh, bands at 4 k-points): 4 s on 4 vCPUs (Intel Xeon 6975P-C).", "Our DFT code, r²SCAN DFPT Γ-point phonons, permittivity and Born charges with their ground state (22 atoms, 4×4×4 k-mesh, further k-points of its own for the field's response): 33 s on 16 vCPUs (AMD EPYC).", "pydefect, finite-size charge corrections, 13 runs: 2 to 3 s each on 4 vCPUs (AMD EPYC), summing to 27 s.", "Its runs, timed or not, include those on the perfect crystal, and any on an element, but not those behind its hull of competing phases."]}}